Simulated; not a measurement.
{"formula": "Hf6ZnBi2", "space_group": "P-62m", "property": "electric field gradients and quadrupole couplings", "method": {"name": "r²SCAN", "program": "dft", "known_error": "In our tests on 74 crystals, 83 quadrupole couplings of various elements lay typically 10% from the measured ones, and within 25% four times in five, though small ones can be far off."}, "notes": ["The gradients are for atoms at rest. Vzz is the tensor's principal value of largest size. A coupling is the size of eQVzz/h, for the isotope's tabulated quadrupole moment Q (Stone, IAEA, INDC(NDS)-0833, 2021, and for Bi arXiv:2503.19488). A site's number counts its element's sites in the structure's order. The gradients are calculated with harder PAW data than usual, which can change the gradients at elements other than Bi by about a tenth.", "Spin–orbit coupling is left out, which can move the gradients at and beside Hf and Bi. In our tests it moved some heavy elements' by next to nothing, and Bi's in Bi₂Se₃ by over half."], "caution": "Some of these results are doubtful; see the notes after them.", "values": {"sites": {"Hf1": {"Vzz_1e21_V_per_m2": -18.2, "asymmetry": 0.7, "isotope": "177Hf", "quadrupole_coupling_size_MHz": 1485, "highest_NQR_line_MHz": 302}, "Hf2": {"Vzz_1e21_V_per_m2": 4.34, "asymmetry": 0.04, "isotope": "177Hf", "quadrupole_coupling_size_MHz": 354, "highest_NQR_line_MHz": 75.8}, "Zn": {"Vzz_1e21_V_per_m2": -5.92, "asymmetry": 0.0, "isotope": "67Zn", "quadrupole_coupling_size_MHz": 17.5, "highest_NQR_line_MHz": 5.24}, "Bi": {"Vzz_1e21_V_per_m2": 6.12, "asymmetry": 0.0, "Vzz_axis": "along c", "isotope": "209Bi", "quadrupole_coupling_size_MHz": 62.4, "highest_NQR_line_MHz": 10.4}}}, "structure": {"cell": {"a": 7.668, "c": 3.861}, "sites": [["Hf", "3f", 0.3924, 0, 0], ["Hf", "3g", 0.763, 0, 0.5], ["Zn", "1a", 0, 0, 0], ["Bi", "2d", "1/3", "2/3", 0.5]], "relaxed_in": "r²SCAN", "starting_structure": "a calculated one from the Open Quantum Materials Database"}, "ground_state": {"method": "r²SCAN", "program": "dft", "energy_above_hull_meV_per_atom": 0, "magnetic_order": "none"}, "notes_on_the_results": {"notes": ["By Löwdin's projections, Bi's p orbital along the axis of Vzz holds 1.21 electrons, and the two across it 1.25 each on average. These counts move charge from anions to cations, so they compare only between sites with like neighbours, and to about 0.03 electron. In our tests an imbalance of under 0.2 electron followed the gradient poorly.", "At Hf1, Hf2 and Zn, a coarser mesh of k-points may change the gradient by up to a quarter, or by 0.04 × 10²¹ V/m² where it is small."]}, "run_times": {"this_property": ["r²SCAN single point with electric field gradients (9 atoms, 2,541 k-points, 800 eV cutoff): 72 s on 16 vCPUs (AMD EPYC).", "r²SCAN single point with electric field gradients (9 atoms, 1,377 k-points, 800 eV cutoff): 3.0 min on 4 vCPUs (AMD EPYC).", "r²SCAN single point (9 atoms, 637 k-points): 64 s on 4 vCPUs (AMD EPYC).", "Together these used 36 vCPU-minutes."]}}